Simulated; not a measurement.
{"formula": "C26H20Eu2N4O18", "space_group": "P-1", "property": "electric field gradients and quadrupole couplings", "method": {"name": "r²SCAN+rVV10", "program": "dft", "known_error": "In our tests on 74 crystals, none a known magnet or with a U, 83 quadrupole couplings lay typically 10% from the measured ones, but small ones can be far off, and in four salts with nearly degenerate d orbitals Fe's Mössbauer splittings were mostly 1.6 to 3 times too large."}, "notes": ["The gradients are for atoms at rest. Vzz is the tensor's principal value of largest size. A coupling is the size of eQVzz/h, for the isotope's tabulated quadrupole moment Q (Stone, IAEA, INDC(NDS)-0833, 2021). A site's number counts its element's sites in the structure's order.", "Spin–orbit coupling is left out, which can move the gradients at and beside Eu. In our tests it moved some heavy elements' by next to nothing, and Bi's in Bi₂Se₃ by over half.", "The gradients are those of the magnetic state, whose order, uneven filling of the orbitals or slight distortion can give a site a gradient or an asymmetry that the structure's symmetry forbids. Where it makes a site's atoms differ, the largest is given. An NQR line leaves out the hyperfine field of that order, which would split it.", "Our tests had no ²H, and no ¹⁴N in a molecule. Where water or a CH₃, NH₃ or NH₄ group turns, a measured coupling is an average, and can be far smaller.", "The remaining notes are on the crystal's structure and ground state.", "r²SCAN puts Eu's filled 4f levels too high, which narrows the gap of a compound of divalent Eu or closes it, and its volume can be 5% too small. It also binds trivalent Eu too weakly, by about 0.6 eV for each Eu atom beyond its usual error, in our test against measurement.", "Beside the open 4f shell of trivalent Ce, Eu or Yb, the gap in r²SCAN+rVV10 usually opens at the 4f levels, and was 4 to 8 times too narrow in our tests on five oxides.", "r²SCAN+rVV10 can choose the wrong magnetic order, or give one to a crystal that really has none."], "caution": "Some of these results are doubtful; see the notes after them.", "structure": {"cell": {"a": 8.325, "b": 9.756, "c": 9.791, "alpha": 101.89, "beta": 108.85, "gamma": 101.69}, "sites": [["N", "2i", 0.1364, 0.3371, 0.0041], ["N", "2i", 0.2658, 0.0579, 0.3401], ["H", "2i", 0.058, 0.1265, 0.0139], ["H", "2i", 0.1422, 0.0218, 0.486], ["H", "2i", 0.2086, 0.5426, 0.9797], ["H", "2i", 0.2143, 0.646, 0.2186], ["H", "2i", 0.2643, 0.6065, 0.6912], ["H", "2i", 0.285, 0.7724, 0.7757], ["H", "2i", 0.3501, 0.8178, 0.0963], ["H", "2i", 0.377, 0.4665, 0.8196], ["H", "2i", 0.3793, 0.2056, 0.7539], ["H", "2i", 0.3832, 0.084, 0.1881], ["Eu", "2i", 0.092, 0.3494, 0.3286], ["C", "2i", 0.0738, 0.7215, 0.4275], ["C", "2i", 0.1346, 0.1952, 0.9695], ["C", "2i", 0.1687, 0.8199, 0.3607], ["C", "2i", 0.1876, 0.9686, 0.4037], ["C", "2i", 0.211, 0.9857, 0.8389], ["C", "2i", 0.2224, 0.1458, 0.8805], ["C", "2i", 0.2224, 0.4338, 0.9517], ["C", "2i", 0.2305, 0.7625, 0.2519], ["C", "2i", 0.3052, 0.8562, 0.1853], ["C", "2i", 0.3117, 0.3884, 0.8627], ["C", "2i", 0.3134, 0.2437, 0.8265], ["C", "2i", 0.3225, 0.0035, 0.2311], ["C", "2i", 0.4881, 0.5086, 0.5763], ["O", "2i", 0.0049, 0.7782, 0.5127], ["O", "2i", 0.0481, 0.3803, 0.0855], ["O", "2i", 0.0731, 0.8983, 0.835], ["O", "2i", 0.0671, 0.5886, 0.3928], ["O", "2i", 0.2237, 0.6677, 0.7576], ["O", "2i", 0.2887, 0.1986, 0.3832], ["O", "2i", 0.3309, 0.485, 0.5701], ["O", "2i", 0.3362, 0.9522, 0.8109], ["O", "2i", 0.3755, 0.4558, 0.307]], "relaxed_in": "r²SCAN+rVV10", "starting_structure": "a measured one from the Crystallography Open Database"}, "values": {"sites": {"N1": {"Vzz_1e21_V_per_m2": 4.37, "asymmetry": 0.16, "Vzz_axis": "towards a neighbouring O", "isotope": "14N", "quadrupole_coupling_size_MHz": 2.16, "highest_NQR_line_MHz": 1.71}, "N2": {"Vzz_1e21_V_per_m2": 3.96, "asymmetry": 0.1, "Vzz_axis": "towards a neighbouring O", "isotope": "14N", "quadrupole_coupling_size_MHz": 1.96, "highest_NQR_line_MHz": 1.52}, "H1": {"Vzz_1e21_V_per_m2": 2.67, "asymmetry": 0.08, "isotope": "2H", "quadrupole_coupling_size_MHz": 0.184, "highest_NQR_line_MHz": 0.142}, "H2": {"Vzz_1e21_V_per_m2": 2.82, "asymmetry": 0.06, "isotope": "2H", "quadrupole_coupling_size_MHz": 0.195, "highest_NQR_line_MHz": 0.149}, "H3": {"Vzz_1e21_V_per_m2": 2.83, "asymmetry": 0.07, "isotope": "2H", "quadrupole_coupling_size_MHz": 0.196, "highest_NQR_line_MHz": 0.15}, "H4": {"Vzz_1e21_V_per_m2": 2.77, "asymmetry": 0.06, "isotope": "2H", "quadrupole_coupling_size_MHz": 0.191, "highest_NQR_line_MHz": 0.146}, "H5": {"Vzz_1e21_V_per_m2": 3.53, "asymmetry": 0.1, "isotope": "2H", "quadrupole_coupling_size_MHz": 0.244, "highest_NQR_line_MHz": 0.189}, "H6": {"Vzz_1e21_V_per_m2": 2.81, "asymmetry": 0.15, "isotope": "2H", "quadrupole_coupling_size_MHz": 0.194, "highest_NQR_line_MHz": 0.153}, "H7": {"Vzz_1e21_V_per_m2": 2.85, "asymmetry": 0.06, "isotope": "2H", "quadrupole_coupling_size_MHz": 0.197, "highest_NQR_line_MHz": 0.151}, "H8": {"Vzz_1e21_V_per_m2": 2.82, "asymmetry": 0.05, "isotope": "2H", "quadrupole_coupling_size_MHz": 0.195, "highest_NQR_line_MHz": 0.148}, "H9": {"Vzz_1e21_V_per_m2": 2.87, "asymmetry": 0.03, "isotope": "2H", "quadrupole_coupling_size_MHz": 0.198, "highest_NQR_line_MHz": 0.15}, "H10": {"Vzz_1e21_V_per_m2": 2.87, "asymmetry": 0.07, "isotope": "2H", "quadrupole_coupling_size_MHz": 0.198, "highest_NQR_line_MHz": 0.152}, "Eu": {"Vzz_1e21_V_per_m2": null}, "C1": {"Vzz_1e21_V_per_m2": 3.46, "asymmetry": 0.24}, "C2": {"Vzz_1e21_V_per_m2": -3.13, "asymmetry": 0.25}, "C3": {"Vzz_1e21_V_per_m2": 2.61, "asymmetry": 0.3}, "C4": {"Vzz_1e21_V_per_m2": -3.06, "asymmetry": 0.3}, "C5": {"Vzz_1e21_V_per_m2": 3.44, "asymmetry": 0.2}, "C6": {"Vzz_1e21_V_per_m2": 2.85, "asymmetry": 0.19}, "C7": {"Vzz_1e21_V_per_m2": -3.22, "asymmetry": 0.29}, "C8": {"Vzz_1e21_V_per_m2": 3.68, "asymmetry": 0.15}, "C9": {"Vzz_1e21_V_per_m2": 3.2, "asymmetry": 0.16}, "C10": {"Vzz_1e21_V_per_m2": 3.42, "asymmetry": 0.25}, "C11": {"Vzz_1e21_V_per_m2": 3.51, "asymmetry": 0.08}, "C12": {"Vzz_1e21_V_per_m2": -3.12, "asymmetry": 0.29}, "C13": {"Vzz_1e21_V_per_m2": 3.81, "asymmetry": 0.29}, "O1": {"Vzz_1e21_V_per_m2": -11.8, "asymmetry": 0.62, "isotope": "17O", "quadrupole_coupling_size_MHz": 7.28, "highest_NQR_line_MHz": 2.05}, "O2": {"Vzz_1e21_V_per_m2": 25.8, "asymmetry": 0.39, "isotope": "17O", "quadrupole_coupling_size_MHz": 16.0, "highest_NQR_line_MHz": 4.67}, "O3": {"Vzz_1e21_V_per_m2": -12.2, "asymmetry": 0.72, "isotope": "17O", "quadrupole_coupling_size_MHz": 7.57, "highest_NQR_line_MHz": 2.1}, "O4": {"Vzz_1e21_V_per_m2": -12.8, "asymmetry": 0.66, "isotope": "17O", "quadrupole_coupling_size_MHz": 7.91, "highest_NQR_line_MHz": 2.21}, "O5": {"Vzz_1e21_V_per_m2": -11.7, "asymmetry": 0.9, "isotope": "17O", "quadrupole_coupling_size_MHz": 7.24, "highest_NQR_line_MHz": 1.95}, "O6": {"Vzz_1e21_V_per_m2": 26.1, "asymmetry": 0.43, "isotope": "17O", "quadrupole_coupling_size_MHz": 16.2, "highest_NQR_line_MHz": 4.69}, "O7": {"Vzz_1e21_V_per_m2": -11.7, "asymmetry": 0.65, "isotope": "17O", "quadrupole_coupling_size_MHz": 7.27, "highest_NQR_line_MHz": 2.04}, "O8": {"Vzz_1e21_V_per_m2": -12.8, "asymmetry": 0.39, "isotope": "17O", "quadrupole_coupling_size_MHz": 7.92, "highest_NQR_line_MHz": 2.31}, "O9": {"Vzz_1e21_V_per_m2": -11.8, "asymmetry": 0.45, "isotope": "17O", "quadrupole_coupling_size_MHz": 7.32, "highest_NQR_line_MHz": 2.12}}}, "ground_state": {"method": "r²SCAN+rVV10", "program": "dft", "energy_above_hull_meV_per_atom": 280, "magnetic_order": "ferromagnetic", "kind_of_order_is_decided_in_this_method": false}, "notes_on_the_results": {"notes": ["In 10²¹ V/m², Vzz comes out as +10.5 (asymmetry 0.49) at Eu. That isn't given as a value, since the f shell isn't half full, and this calculation can't be relied on for which of its orbitals are filled.", "By Löwdin's projections, N1's p orbital along the axis of Vzz holds 1.03 electrons, and the two across it 1.26 each on average; N2's p orbital along the axis of Vzz holds 1.03 electrons, and the two across it 1.26 each on average. These counts move charge from anions to cations, so they compare only between sites with like neighbours, and to about 0.03 electron. In our tests such counts followed large changes of a gradient, but not always those of about 10%.", "Where the asymmetry is near 1, Vzz's sign and axis say little.", "The remaining notes are on the crystal's structure and ground state.", "Its Eu has a moment of about 6 μB, which marks it as trivalent, or nearly so. The real trivalent ion has no moment in its ground state, since its orbital moment, which is left out here, cancels its spin. r²SCAN+rVV10 also puts its one empty majority-spin 4f level at or just above the Fermi level, which closes any real gap or makes it far too narrow.", "The magnetic order is undecided, since the lowest states are too close to rank with confidence."]}, "run_times": {"this_property": ["r²SCAN+rVV10 single point with electric field gradients (70 atoms, 72 k-points, spin-polarised): 4.2 min on 16 vCPUs (AMD EPYC).", "r²SCAN+rVV10 single point (70 atoms, 72 k-points, spin-polarised): 5.3 min on 16 vCPUs (AMD EPYC).", "Together these used 2.5 vCPU-hours."]}}